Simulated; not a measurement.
{"material": "amorphous Sb₄₈Te₅₂", "family": "infrared chalcogenide glasses", "design": {"base": "Te", "second": "Sb", "second_percent": 48, "third": null, "third_percent": 0, "fourth": null, "fourth_percent": 0}, "nominal_atomic_percent": {"Sb": 48.0, "Te": 52.0}, "method": "One cell of this glass, which learned potentials quenched from the melt and DFT then relaxed. One cell's values scatter about the glass's. The melts were cooled under a load, which was chosen to bring six trial glasses near their measured densities. So fast a quench leaves more disorder than a real glass has, and the composition may really crystallise or unmix. The cells were relaxed in r²SCAN+rVV10 at one k-point, without spin, first by VASP and then more tightly by our DFT code, which moved this cell's atoms by up to 0.05 Å. The density, the neighbours, the spectrum and HSE06's levels are our DFT code's, of the cells as it left them. The moduli, the formation energy and any dielectric constant are VASP's, of the cells as VASP had left them. A cell counts as relaxed if no force is over 0.15 eV/Å. A learned potential proposes how the ions follow a strain or a field, and directions in which it slides are pinned. That can leave one cell's modulus a fifth too high. The moduli are Voigt's averages, an upper bound. Neighbours are counted within 0.4 Å of the sum of their covalent radii but not across four-membered rings, and their means are over the atoms. The mean bond length averages each kind of bond's median. The formation energy is from the elements' crystals and molecules, whose runs had their own cutoff and k-meshes, with no correction. The electrons' responses are plain r²SCAN's. The spectrum is our DFT code's, of independent electrons on a 2×2×2 mesh, with the empty bands raised by HSE06's shift. Tauc's line is fitted where α is 100,000 to 400,000 per cm. The index is at 1550 nm, from that spectrum alone. The index leaves out the defects' absorption, below the Tauc gap or under 0.25 eV in r²SCAN. A nearly gapless cell's index can be a fifth from the others'. In plain r²SCAN this cell's gap is 0.48 eV at Γ, but 0.25 eV on the spectrum's mesh, so a gap at Γ overstates its band gap.", "check_against_measurements": {"summary": "Against measurements on chalcogenide films and glasses, this method's mean error, and its root-mean-square error in a change, were: density 3% low and 4% (32 cases, and 1 with no value); Young's modulus 14% low and 20% (32 cases); index 7% high and 11% (18 cases); dielectric constant κ 4% high and 24% (8 cases, and 2 with no value); Tauc gap 22% low and 29% (27 cases). Over amorphous materials of all sorts, they were 1% high and 2% for 50 bond lengths, and 1% high and 13% for 53 coordination numbers. Between like materials the Tauc gap did no better than predicting no change. There were too few cases to judge dielectric constant κ. No formation energy or thermal conductivity was compared. The check didn't have our DFT code's relaxation, spectra and levels, so the errors with those are untested.", "properties": {"density": {"bar": "met", "least_change_taken_as_resolved": "10%"}, "Young's modulus": {"bar": "missed, with an error in a change of 20%, against a bar of 13% and 44% for predicting no change", "least_change_taken_as_resolved": "22%"}, "refractive index": {"bar": "missed, with an error in a change of 11%, against a bar of 3.5% and 22% for predicting no change", "least_change_taken_as_resolved": "13%"}, "mean bond length": {"bar": "missed, with an error in a change of 2.7% among films, against a bar of 2% and 22% for predicting no change", "least_change_taken_as_resolved": "4%"}, "mean coordination number": {"bar": "missed, with an error in a change of 13% (15% among films), against a bar of 10% and 69% for predicting no change", "least_change_taken_as_resolved": "17%"}}, "failed": {"Tauc gap, between like materials": "an error in a change of 29%, against a bar of 9% and 24% for predicting no change"}}, "atoms_in_the_cell": {"Sb": 48, "Te": 52}, "density_g_per_cm3": 5.786, "youngs_modulus_gpa": null, "mean_coordination": 2.62, "mean_bond_length_angstrom": 2.876, "formation_energy_ev_per_atom": 0.023, "refractive_index": 4.914, "tauc_gap_ev": 0.523, "bulk_modulus_gpa": null, "shear_modulus_gpa": null, "hse06_gap_between_levels_at_gamma_ev": 0.704, "failures": ["It gave no response to a field. As VASP had left it, its gap in r²SCAN is under 0.25 eV on the spectrum's finer mesh, which is too narrow for a finite field, and its response is left out."], "structure_from_the_learned_potential": {"cubic_cell_side_angstrom": 15.022, "positions_angstrom": {"Sb": [[10.315, 8.354, 3.655], [4.215, 3.189, 8.878], [12.051, 5.086, 5.901], [1.82, 13.693, 5.496], [11.299, 0.889, 9.483], [7.036, 3.983, 2.612], [0.403, 0.055, 11.556], [8.406, 1.804, 14.977], [6.69, 10.348, 6.913], [14.129, 12.491, 8.446], [12.721, 10.878, 1.108], [0.672, 12.303, 12.528], [3.664, 5.058, 12.301], [6.867, 1.142, 3.246], [8.674, 4.656, 4.941], [5.139, 0.427, 12.091], [9.53, 10.73, 7.099], [7.867, 13.366, 9.815], [1.139, 2.539, 0.029], [3.448, 7.468, 5.727], [6.641, 10.469, 3.938], [12.779, 11.631, 4.96], [14.092, 6.466, 0.864], [11.928, 7.175, 14.074], [10.289, 7.801, 6.534], [4.776, 7.741, 9.366], [6.35, 1.22, 6.072], [5.928, 4.837, 10.466], [9.419, 0.403, 12.65], [5.74, 13.247, 4.507], [0.865, 5.854, 13.744], [14.301, 1.107, 6.473], [13.024, 2.898, 8.36], [3.926, 12.114, 10.088], [3.62, 8.475, 1.612], [6.658, 7.669, 0.586], [10.343, 5.542, 10.978], [12.628, 9.187, 10.121], [0.096, 3.825, 3.502], [10.079, 11.25, 13.049], [13.432, 5.254, 12.328], [8.121, 5.548, 12.845], [10.057, 13.596, 1.655], [4.97, 4.162, 14.734], [3.971, 1.355, 3.039], [1.526, 8.555, 13.009], [14.705, 6.203, 6.532], [8.737, 2.056, 8.503]], "Te": [[13.071, 9.535, 13.037], [2.864, 5.69, 8.683], [2.994, 2.168, 11.439], [7.398, 7.486, 3.396], [0.967, 7.294, 4.279], [9.743, 4.464, 14.834], [9.88, 8.259, 10.262], [11.317, 2.31, 11.958], [4.313, 7.882, 12.916], [2.603, 9.066, 7.92], [9.583, 11.332, 4.293], [4.044, 12.28, 6.551], [8.909, 4.855, 8.657], [7.169, 2.465, 11.656], [9.57, 2.005, 5.736], [10.365, 11.869, 10.089], [1.201, 14.39, 8.335], [13.995, 6.722, 9.975], [2.856, 5.076, 1.374], [8.439, 8.285, 13.495], [6.027, 4.067, 6.446], [3.446, 1.211, 5.919], [13.149, 13.298, 2.643], [6.524, 10.855, 10.293], [14.913, 3.052, 10.358], [9.922, 10.49, 0.986], [12.172, 14.171, 6.658], [8.22, 13.463, 7.034], [1.202, 3.753, 6.158], [13.041, 13.664, 11.007], [6.531, 7.531, 7.092], [1.313, 9.714, 0.59], [12.79, 8.977, 6.947], [4.189, 1.465, 14.966], [0.778, 1.25, 2.573], [10.497, 1.429, 1.761], [4.494, 4.542, 3.849], [3.604, 13.488, 2.649], [5.054, 14.655, 9.312], [3.654, 9.851, 4.116], [14.75, 0.183, 14.286], [0.728, 10.689, 10.225], [12.747, 2.609, 4.473], [13.451, 3.73, 0.572], [5.613, 10.287, 0.678], [7.368, 12.385, 13.217], [0.426, 11.128, 5.918], [11.079, 5.504, 3.209], [3.562, 12.493, 12.861], [11.333, 13.661, 14.071], [13.206, 9.165, 3.298], [7.32, 13.877, 0.63]]}}, "structure_relaxed_by_dft": {"cubic_cell_side_angstrom": 15.3, "positions_angstrom": {"Sb": [[10.724, 8.647, 3.65], [4.428, 3.378, 9.148], [12.153, 5.467, 5.949], [1.73, 14.161, 5.788], [11.438, 1.039, 9.763], [7.138, 3.574, 2.726], [0.785, 14.86, 12.229], [8.411, 2.019, 15.261], [6.534, 10.366, 6.84], [14.555, 12.848, 8.863], [12.91, 11.486, 1.148], [1.135, 12.132, 12.907], [3.599, 5.128, 12.517], [6.931, 0.764, 3.717], [8.765, 4.457, 5.076], [5.177, 0.607, 12.322], [9.345, 10.916, 7.229], [8.275, 13.669, 10.056], [1.037, 2.361, 0.046], [3.26, 7.494, 5.53], [6.772, 10.313, 3.889], [12.976, 12.12, 5.172], [14.032, 6.213, 0.793], [12.189, 7.045, 13.996], [10.797, 8.038, 6.511], [4.366, 7.955, 9.312], [6.26, 1.237, 6.453], [5.986, 5.051, 10.851], [9.524, 0.577, 12.963], [5.455, 13.328, 4.034], [0.756, 5.81, 14.009], [14.366, 1.287, 6.646], [13.092, 3.069, 8.567], [4.346, 12.304, 10.325], [4.151, 8.205, 0.982], [7.316, 7.458, 0.875], [10.689, 5.751, 11.048], [12.915, 9.436, 10.398], [14.912, 3.93, 3.572], [10.291, 11.767, 13.248], [13.982, 5.139, 12.058], [8.55, 5.912, 13.055], [9.998, 14.037, 1.703], [4.932, 4.255, 14.941], [3.95, 1.398, 3.208], [1.343, 8.523, 13.263], [14.833, 6.567, 6.491], [8.924, 2.206, 8.796]], "Te": [[13.468, 9.47, 13.491], [2.768, 5.635, 8.845], [2.997, 2.21, 11.465], [7.659, 7.579, 3.705], [0.767, 7.55, 4.159], [9.812, 4.591, 15.148], [10.225, 8.477, 10.468], [11.432, 2.445, 12.236], [4.227, 7.917, 13.233], [2.453, 9.216, 7.643], [9.689, 11.407, 4.479], [4.148, 12.865, 6.469], [9.041, 5.006, 8.841], [7.098, 2.739, 12.047], [9.701, 1.93, 6.044], [10.82, 12.316, 10.429], [1.273, 14.791, 8.602], [14.355, 7.013, 9.997], [2.798, 5.152, 1.294], [9.53, 8.284, 14.391], [6.182, 4.081, 6.472], [3.414, 1.488, 6.076], [13.113, 13.812, 2.84], [6.975, 11.151, 10.508], [15.16, 3.064, 10.474], [10.112, 10.966, 1.018], [12.467, 14.43, 7.0], [8.452, 13.644, 7.243], [0.905, 4.042, 6.096], [13.557, 14.09, 11.302], [6.375, 7.602, 7.333], [1.641, 9.453, 0.61], [13.069, 9.5, 7.239], [4.227, 1.583, 0.01], [0.902, 1.56, 2.774], [10.383, 1.62, 1.884], [4.561, 4.493, 3.646], [3.208, 13.904, 2.577], [5.351, 14.861, 9.638], [3.896, 9.593, 3.716], [0.044, 15.039, 14.937], [0.939, 10.865, 10.43], [12.765, 2.381, 4.55], [13.573, 3.465, 0.335], [6.365, 10.041, 0.438], [7.554, 12.716, 13.361], [0.41, 11.61, 5.912], [11.405, 5.632, 3.237], [3.965, 12.545, 13.108], [11.368, 14.229, 14.408], [13.451, 9.609, 3.186], [7.349, 14.245, 0.517]]}}, "structure_as_vasp_had_left_it": {"cubic_cell_side_angstrom": 15.306, "positions_angstrom": {"Sb": [[10.729, 8.662, 3.656], [4.443, 3.381, 9.134], [12.157, 5.462, 5.959], [1.748, 14.181, 5.789], [11.443, 1.027, 9.772], [7.154, 3.586, 2.712], [0.776, 14.876, 12.239], [8.404, 2.017, 15.267], [6.543, 10.387, 6.847], [14.567, 12.852, 8.853], [12.926, 11.503, 1.14], [1.137, 12.142, 12.922], [3.583, 5.121, 12.509], [6.938, 0.765, 3.689], [8.788, 4.477, 5.068], [5.176, 0.606, 12.333], [9.365, 10.919, 7.238], [8.278, 13.666, 10.066], [1.034, 2.353, 0.049], [3.273, 7.49, 5.544], [6.768, 10.33, 3.883], [12.981, 12.119, 5.168], [14.035, 6.217, 0.802], [12.189, 7.045, 14.001], [10.801, 8.046, 6.525], [4.365, 7.971, 9.327], [6.308, 1.239, 6.445], [5.986, 5.069, 10.849], [9.51, 0.575, 12.954], [5.468, 13.326, 4.061], [0.744, 5.8, 14.009], [14.383, 1.279, 6.656], [13.093, 3.069, 8.569], [4.326, 12.34, 10.313], [4.152, 8.186, 0.971], [7.32, 7.444, 0.878], [10.691, 5.756, 11.048], [12.916, 9.453, 10.4], [14.91, 3.928, 3.573], [10.299, 11.762, 13.253], [13.97, 5.138, 12.053], [8.542, 5.922, 13.059], [10.001, 14.039, 1.699], [4.932, 4.242, 14.934], [3.958, 1.397, 3.216], [1.326, 8.528, 13.27], [14.848, 6.562, 6.501], [8.921, 2.205, 8.81]], "Te": [[13.473, 9.482, 13.504], [2.772, 5.641, 8.844], [2.992, 2.205, 11.452], [7.677, 7.586, 3.715], [0.776, 7.536, 4.156], [9.82, 4.592, 15.147], [10.221, 8.489, 10.47], [11.431, 2.448, 12.245], [4.221, 7.916, 13.235], [2.442, 9.223, 7.65], [9.699, 11.416, 4.481], [4.151, 12.853, 6.494], [9.028, 5.012, 8.844], [7.095, 2.755, 12.064], [9.698, 1.931, 6.05], [10.833, 12.303, 10.428], [1.283, 14.805, 8.617], [14.358, 7.02, 9.995], [2.794, 5.152, 1.282], [9.535, 8.292, 14.401], [6.186, 4.09, 6.465], [3.439, 1.483, 6.088], [13.11, 13.833, 2.842], [6.947, 11.148, 10.5], [15.166, 3.06, 10.478], [10.121, 10.968, 1.018], [12.475, 14.424, 7.018], [8.462, 13.657, 7.245], [0.908, 4.027, 6.104], [13.553, 14.097, 11.303], [6.368, 7.615, 7.334], [1.633, 9.441, 0.622], [13.084, 9.51, 7.24], [4.211, 1.567, 0.005], [0.899, 1.553, 2.782], [10.391, 1.623, 1.881], [4.566, 4.492, 3.64], [3.21, 13.895, 2.604], [5.383, 14.889, 9.635], [3.901, 9.588, 3.716], [0.037, 15.03, 14.957], [0.953, 10.864, 10.442], [12.762, 2.375, 4.564], [13.571, 3.462, 0.353], [6.373, 10.034, 0.436], [7.552, 12.709, 13.358], [0.415, 11.624, 5.92], [11.398, 5.63, 3.239], [3.968, 12.602, 13.109], [11.372, 14.24, 14.401], [13.473, 9.621, 3.183], [7.343, 14.252, 0.512]]}}, "notes_on_the_results": {"why_null": "Values of youngs_modulus_gpa, bulk_modulus_gpa and shear_modulus_gpa that aren't known to be sound are left out."}, "run_times": ["melt and quench on a learned NEP in LAMMPS, and an anneal on PET-MAD-S 1.6, 6 runs (100 atoms): 1,393 to 1,902 s each on 4 vCPUs (AMD EPYC).", "r²SCAN+rVV10 relaxation in our DFT code, 5 runs (100 atoms): 92 to 424 s each on 8 vCPUs (AMD EPYC).", "r²SCAN optical spectrum and HSE06 levels in our DFT code, 5 runs (100 atoms): 138 to 395 s each on 16 vCPUs (AMD EPYC, Intel Xeon)."]}